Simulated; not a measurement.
{"formula": "Zr3IrCu2Al3", "space_group": "P-62m", "property": "Mössbauer parameters", "of": {"nucleus": "193Ir"}, "method": {"name": "r²SCAN", "program": "dft", "known_error": "These runs use's own PAW data, which differ from the ground state's."}, "notes": ["Spin–orbit coupling is left out, which can move the gradients at and beside Ir. In our tests it moved some heavy elements' by next to nothing, and Bi's in Bi₂Se₃ by over half."], "values": {"sites": {"Ir": {"isomer_shift_mm_per_s": 1.39, "quadrupole_splitting_mm_per_s": -2.09, "Vzz_1e21_V_per_m2": -13.5, "asymmetry": 0, "Vzz_axis": "along c"}}}, "structure": {"cell": {"a": 6.563, "c": 4.068}, "sites": [["Zr", "3f", 0.4181, 0, 0], ["Ir", "1a", 0, 0, 0], ["Cu", "2d", "1/3", "2/3", 0.5], ["Al", "3g", 0.754, 0, 0.5]], "relaxed_in": "r²SCAN", "starting_structure": "a calculated one from the Open Quantum Materials Database"}, "ground_state": {"method": "r²SCAN", "program": "dft", "energy_above_hull_meV_per_atom": 4, "magnetic_order": "none"}, "notes_on_the_results": {"notes": ["The parameters are for atoms at rest. Velocities are for the γ ray of 73 keV. The splitting has the sign of eQVzz, for the ground level's tabulated quadrupole moment Q of +751 mb (Stone, IAEA, INDC(NDS)-0833, 2021).", "By Löwdin's projections in the DFT code, Ir's d orbitals hold 8.09 electrons, and dxy + dx²−y² − (dxz + dyz)/2 − dz² is −0.05, with z along the axis of Vzz. These counts move charge from anions to cations, so they compare only between sites with like neighbours, and to about 0.03 electron. A positive imbalance makes Vzz more positive, but uneven p orbitals, which aren't counted, often outweigh it.", "The isomer shift is against Ir metal, from the density at the nucleus by a straight line that is fitted to the measured shifts of 7 sites. So few sites make the known error itself unsure, and five of them are complex ions, which we calculated in salts of our own choice."]}, "run_times": {"this_property": ["r²SCAN single point with electric field gradients (9 atoms, 3,380 k-points): 2.5 min on 4 vCPUs (Intel Xeon).", "r²SCAN single point with electric field gradients on a coarser k-mesh as a check (9 atoms, 1,600 k-points): 58 s on 4 vCPUs (Intel Xeon).", "r²SCAN single point (9 atoms, 768 k-points): 15 s on 4 vCPUs (AMD EPYC).", "Together these used 15 vCPU-minutes."]}}